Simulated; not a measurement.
{"formula": "NaLiFe2Si4O12", "space_group": "C2", "property": "refractive index and optical absorption", "method": {"name": "r²SCAN+U by independent particles, moved to HSE06's gap, without excitons, local fields, phonons or spin–orbit coupling", "program": "dft", "known_error": "We have no test on magnets, and in our tests on 54 other crystals with direct gaps over 1.2 eV, it missed the refractive index measured below the gap by 3% on average."}, "notes": ["In a magnet one shift for all transitions is crude, and those within an ion's own shell, which colour many such crystals, are missing.", "The onsets share the error of HSE06's gap. In our tests on 44 magnetic insulators of 3d metals, HSE06 missed the measured gap, mostly an edge of absorption, by 0.7 eV on average, and was usually too wide.", "The remaining notes are on the crystal's structure and ground state.", "In our tests on oxides, the gap in r²SCAN with a U missed measured ones by 0.5 eV on average, and was about as often too wide as too narrow.", "r²SCAN+U can choose the wrong magnetic order, or give one to a crystal that really has none."], "structure": {"cell": {"a": 9.671, "b": 8.758, "c": 5.304, "beta": 108.78}, "sites": [["Na", "2a", 0, -0.0004, 0], ["Li", "2b", 0, 0.4528, 0.5], ["Fe", "2a", 0, 0.6033, 0], ["Fe", "2b", 0, 0.8068, 0.5], ["Si", "4c", 0.2051, 0.2935, 0.9982], ["Si", "4c", 0.2067, 0.1147, 0.5013], ["O", "4c", 0.1147, 0.62, 0.3946], ["O", "4c", 0.1167, 0.7851, 0.8936], ["O", "4c", 0.1335, 0.4595, 0.9232], ["O", "4c", 0.14, 0.9462, 0.4406], ["O", "4c", 0.1461, 0.195, 0.722], ["O", "4c", 0.1462, 0.2101, 0.2208]], "relaxed_in": "r²SCAN+U (U = 2.5 eV on Fe)", "starting_structure": "a calculated one from the Materials Project"}, "values": {"refractive_index_at_long_wavelengths": 1.75, "electronic_permittivity": 3.05, "refractive_index_at_589_nm": 1.78, "refractive_index_at_589_nm_by_polarisation": {"perpendicular to the ab plane": 1.76, "along b": 1.78, "along a": 1.8}, "birefringence_at_long_wavelengths": 0.032, "birefringence_at_589_nm": 0.041, "abbe_number": 30, "onset_of_direct_absorption_at_1_per_μm_eV": 4.15, "onset_above_band_gap_eV": 0.12, "onset_of_direct_absorption_at_10_per_μm_eV": 4.61, "direct_absorption_at_589_nm_per_μm": 0, "efficiency_of_an_ideal_solar_cell_0.5_μm_thick_by_direct_absorption_percent": 0.0}, "ground_state": {"method": "r²SCAN+U", "program": "dft", "energy_above_hull_meV_per_atom": 4, "magnetic_order": "antiferromagnetic"}, "notes_on_the_results": {"notes": ["Every transition is moved up by 1.12 eV, which makes the least direct gap 4.03 eV, as in HSE06. That is also its band gap.", "The transition across r²SCAN+U's least direct gap is forbidden or nearly so: its Kane energy 2|p|²/m is under 0.01 eV. No transition at that point up to 3.0 eV higher has a mean Kane energy of 1 eV.", "Some polarisation reaches 1 per μm at 4.13 eV, and at 4.30 eV all of them do, a spread of 0.17 eV. The first polarisation lies at 4° from a and the last along c, 67° apart.", "Up to 11 eV, the mean ε₂, smoothed by 0.1 eV, has peaks of 1.8 at 4.9 eV and 1.7 at 5.8 eV."]}, "run_times": {"this_property": ["HSE06 single point with band energies (40 atoms, 20 k-points, bands at 6 k-points, spin-polarised): 85 s on 16 vCPUs (AMD EPYC).", "r²SCAN+U single point with independent-particle optics (40 atoms, 112 k-points, 253 bands, k·p interpolation between the k-points, spin-polarised): 10 min on 16 vCPUs (Intel Xeon).", "r²SCAN+U single point with independent-particle optics (40 atoms, 112 k-points, 1 k-point for the optics, 78 empty bands, spin-polarised): 98 s on 16 vCPUs (Intel Xeon).", "Together these used 3.6 vCPU-hours."]}}